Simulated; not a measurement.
{"formula": "In5GaI6", "space_group": "C2/m", "property": "relaxed structure and formation energy", "method": {"name": "r²SCAN+rVV10", "program": "our DFT code"}, "notes": ["A learned potential took the relaxation's first steps, and DFT finished it. No distortion of lower symmetry was looked for, except any that an order of spins or orbitals brings, so the crystal may be unstable against one.", "The values with spin–orbit coupling rest on a further run, with no atom moved. All the others leave it out. In our tests on six compounds, our DFT code and VASP differed by 0.01 eV per atom on average in the coupling's effect on the formation energy.", "The hull is built from a list of measured and predicted phases of these elements, in the same method. Most of those were relaxed by a learned potential and then loosely by DFT, which in a few left the potential's cell as it was.", "A label such as In1 counts that element's sites, in the structure's order.", "The formation energy is relative to fcc In, α-Ga and solid I₂.", "Our list of phases has no other structure of this formula, so none was compared.", "The gap of a halide in r²SCAN+rVV10 is typically 25 to 35% too narrow, by our tests."], "values": {"formation_energy_eV_per_atom": -0.426, "energy_above_hull_meV_per_atom": 78, "cohesive_energy_eV_per_atom": 2.51, "band_gap_eV": 1.21, "gap_is_direct": false, "least_direct_gap_eV": 1.24, "density_g_per_cm3": 4.91, "volume_Å3_per_atom": 39.58, "magnetic_order": "none", "formation_energy_with_spin_orbit_eV_per_atom": -0.411, "band_gap_with_spin_orbit_eV": 1.16, "least_direct_gap_with_spin_orbit_eV": 1.19, "dimensions_of_bonding": 3, "is_polar": false, "nearest_neighbours_Å": {"Ga–I": 3.28, "In–I": 3.39}, "neighbours": {"In1": "6 I (4 at 3.43 and 2 at 3.49 Å) [InI₆ octahedron, angles 85 to 95°]", "In2": "6 I (2 at 3.39, 2 at 3.41 and 2 at 3.50 Å) [InI₆ octahedron, angles 86 to 93°]", "In3": "6 I (4 at 3.41 and 2 at 3.45 Å) [InI₆ octahedron, angles 86 to 93°]", "Ga": "6 I (4 at 3.28 and 2 at 3.33 Å) [GaI₆ octahedron]", "I1": "1 Ga at 3.33 Å and 5 In (2 at 3.39, 2 at 3.45 and 1 at 3.49 Å)", "I2": "1 Ga at 3.28 Å and 5 In (3 at 3.41, 1 at 3.43 and 1 at 3.50 Å)"}, "lowest_mixture_of_other_formulas": [{"formula": "InI", "space_group": "Cmcm", "share_of_atoms": 0.75, "formation_energy_eV_per_atom": -0.522, "structure_is_from": "the Materials Project"}, {"formula": "InGaI3", "space_group": "P2_1/c", "share_of_atoms": 0.208, "formation_energy_eV_per_atom": -0.542, "structure_is_from": "OQMD"}, {"formula": "Ga", "share_of_atoms": 0.042}], "energy_above_that_mixture_meV_per_atom": 78}, "structure": {"cell": {"a": 8.391, "b": 14.366, "c": 8.342, "beta": 109.14}, "sites": [["In", "2a", 0, 0, 0], ["In", "4g", 0, 0.3289, 0], ["In", "4h", 0, 0.1648, 0.5], ["Ga", "2d", 0, 0.5, 0.5], ["I", "4i", 0.2643, 0, 0.7531], ["I", "8j", 0.2393, 0.339, 0.7395]], "relaxed_in": "r²SCAN+rVV10", "before_relaxation": {"source": "a calculated one from the Alexandria database", "space_group": "C2/m", "cell": {"a": 8.532, "b": 14.733, "c": 8.516, "beta": 109.43}, "sites": [["In", "2a", 0, 0, 0], ["In", "4g", 0, 0.3318, 0], ["In", "4h", 0, 0.1665, 0.5], ["Ga", "2d", 0, 0.5, 0.5], ["I", "4i", 0.2606, 0, 0.7485], ["I", "8j", 0.2416, 0.3388, 0.742]]}}, "notes_on_the_results": {"notes": ["Through their 6 I, In1 and In2 each share edges with 10 In and 2 Ga, and corners with 4 In (In–I–In 175 to 176°) and 2 Ga. Through its 6 I, In3 shares edges with 9 In and 3 Ga, and corners with 6 In (In–I–In 175 to 176°). Through its 6 I, Ga shares edges with 12 In, and corners with 6 In.", "No moments survive from a start with parallel spins.", "The band gap is indirect, from the zone-boundary point k = (0, 1, 0) to the zone-boundary point k = (0.5, 0.5, −0.5). The least direct gap lies at the zone-boundary point k = (0.5, 0.5, −0.5). Here k is in the reciprocal axes of the conventional cell."], "on_the_method": {"known_error": "On compounds with a large volume per atom in our tests, it missed measured formation enthalpies by 0.06 eV per atom and volumes by 1.7% on average. Its competing phases and elements may have used any of our builds. Put on one zero, their energies agreed within 0.13 meV per atom in nine of ten, but about one magnetic run in fifty ended in another state."}}, "run_times": {"relaxation_and_ground_state": ["The learned potential PET-MAD, first guess at the structure, which DFT may not use (12 atoms): 8 s on 4 vCPUs (AMD EPYC).", "Our DFT code, r²SCAN+rVV10 single point, 2 runs (12 atoms): 19 s (16 k-points) and 36 s (3×3×3 k-mesh, spin-polarised) on 4 vCPUs (Intel Xeon).", "Our DFT code, r²SCAN+rVV10 relaxation, 2 runs (12 atoms): 12 s (84 k-points, 2 steps) and 15 s (3×3×3 k-mesh, 7 steps) on 16 vCPUs (Intel Xeon).", "Our DFT code, r²SCAN+rVV10 single point with band energies, 3 runs (12 atoms, 3×3×3 k-mesh): from 7 s (bands at 17 k-points) to 17 s (bands at 46 k-points) on 16 vCPUs, summing to 41 s.", "Our DFT code, r²SCAN+rVV10+SOC single point with band energies (12 atoms, 16 k-points, bands at 7 k-points): 21 s on 16 vCPUs (Intel Xeon).", "Together these used 28 vCPU-minutes."]}}